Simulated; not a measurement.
{"formula": "NaCu2AcF8", "space_group": "I422", "property": "magnetic ground state among collinear orders", "method": {"name": "r²SCAN+U (U = 3 eV on Cu)", "program": "dft", "known_error": "It can choose the wrong order, or give one to a crystal that really has none, and on three antiferromagnets of divalent Cu in our tests, r²SCAN with a U made the strongest coupling 1.3 to 1.9 times the measured one."}, "notes": ["The moments are spins alone, and a site's is that within a sphere whose radius is about 0.4 of its atom's shortest bond.", "The values with spin–orbit coupling rest on a further run, with no atom moved and the spins started along c. All the others leave it out.", "In our tests on five chlorides and bromides, the gap in r²SCAN with a U was up to 1.5 eV too narrow. We have tested no fluoride, whose gap may be several eV too narrow."], "caution": "Some of these results are doubtful; see the notes after them.", "structure": {"cell": {"a": 5.581, "c": 10.714}, "sites": [["Na", "2a", 0, 0, 0], ["Cu", "4d", 0, 0.5, 0.25], ["Ac", "2b", 0, 0, 0.5], ["F", "16k", 0.1687, 0.3238, 0.8729]], "relaxed_in": "r²SCAN+U (U = 3 eV on Cu)", "starting_structure": "a guess, made by putting other elements into another crystal's structure, and relaxing or resizing it with learned potentials"}, "values": {"magnetic_order": "antiferromagnetic", "kind_of_order_is_decided_in_this_method": false, "net_moment_μB_per_formula_unit": 0.0, "site_moments_μB": {"Cu": [0.79, -0.79], "F": [0.05, -0.05]}, "with_spin_orbit": {"sizes_of_spin_moments_μB": {"Cu": 0.79}}, "without_it_on_the_same_k_points": {"sizes_of_spin_moments_μB": {"Cu": 0.79}}, "list_of_orders": [{"order": "the ground state's order (spins opposed in none of the Cu–Cu pairs at 3.95 Å and all at 5.36 Å)", "energy_meV_per_magnetic_atom": -0.4}, {"order": "spins opposed in all of the Cu–Cu pairs at 3.95 Å and none at 5.36 Å", "energy_meV_per_magnetic_atom": -0.4}, {"order": "spins opposed in half of the Cu–Cu pairs at 3.95 Å and all at 5.36 Å", "energy_meV_per_magnetic_atom": -0.3}, {"order": "spins opposed in half of the Cu–Cu pairs at 3.95 Å and none at 5.36 Å", "energy_meV_per_magnetic_atom": -0.3}, {"order": "parallel spins", "energy_meV_per_magnetic_atom": 0}]}, "ground_state": {"method": "r²SCAN+U", "program": "dft", "energy_above_hull_meV_per_atom": 35}, "notes_on_the_results": {"notes": ["By their coarse meshes of k-points, the list's energies can be several meV off.", "The lowest orders that were compared lie within 1 meV per magnetic atom of each other, so in this method the crystal would order only below about 10 K, if at all, unless other pairs of spins couple more strongly.", "The magnetic order is undecided, since the lowest states are too close to rank with confidence. One of them has a net moment of 2.0 μB per formula unit, and the values are for another. Spins are parallel out to 3.95 Å, and opposed in all of the Cu–Cu pairs at 5.36 Å and in none at 5.58 Å. The spins form alternating (001) layers, 5.4 Å apart.", "This is the lowest state found from eight collinear starts. The list's distances and energies, per Cu, are from rougher runs with fewer k-points, on the structure relaxed from parallel spins. With the full k-points, and relaxed only where that promised a gain, this state lies 0.4 meV per Cu below parallel spins. Relaxing this order promised next to no gain, so its structure is the one to which the parallel start relaxed. The gap depends on the order: in r²SCAN+U and on the same k-points, another state, with a net moment of 2.0 μB per formula unit, has a gap that is 0.18 eV narrower. The list leaves out further states, from −0.2 up.", "The electrons with a U may settle in several states, and this is the lowest that a search found in this cell."]}}